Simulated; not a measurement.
{"formula": "Na8PbO6", "space_group": "R-3", "property": "relaxed structure and formation energy", "method": {"name": "r²SCAN", "program": "our DFT code", "known_error": "On oxides and halides in our tests, it missed measured formation enthalpies by 0.07 eV per atom and volumes by 1% on average. Its competing phases and elements may have used any of our builds. Put on one zero, their energies agreed within 0.13 meV per atom in nine of ten, but about one magnetic run in fifty ended in another state."}, "notes": ["A learned potential took the relaxation's first steps, and DFT finished it. No distortion of lower symmetry was looked for, except any that an order of spins or orbitals brings, so the crystal may be unstable against one.", "The values with spin–orbit coupling rest on a further run, with no atom moved. All the others leave it out. In our tests on six compounds, our DFT code and VASP differed by 0.01 eV per atom on average in the coupling's effect on the formation energy.", "The hull is built from a list of measured and predicted phases of these elements, in the same method. Most of those were relaxed by a learned potential and then loosely by DFT, which in a few left the potential's cell as it was.", "Without spin–orbit coupling, which lowers free atoms of Tl, Pb, Bi and Po, the cohesive energy is too high.", "A label such as Na1 counts that element's sites, in the structure's order.", "The formation energy is relative to bcc Na, fcc Pb and O₂ molecules.", "Our list of phases has no other structure of this formula, so none was compared.", "The gap in r²SCAN is typically 20 to 30% too narrow, by our tests."], "values": {"formation_energy_eV_per_atom": -1.392, "energy_above_hull_meV_per_atom": 26, "cohesive_energy_eV_per_atom": 3.29, "band_gap_eV": 1.85, "gap_is_direct": false, "least_direct_gap_eV": 1.97, "density_g_per_cm3": 4.09, "volume_Å3_per_atom": 13.19, "magnetic_order": "none", "formation_energy_with_spin_orbit_eV_per_atom": -1.376, "band_gap_with_spin_orbit_eV": 1.86, "least_direct_gap_with_spin_orbit_eV": 1.98, "dimensions_of_bonding": 3, "is_polar": false, "nearest_neighbours_Å": {"Na–O": 2.24, "Pb–O": 2.27}, "neighbours": {"Na1": "6 O (3 at 2.47 and 3 at 2.69 Å) [NaO₆ octahedron, angles 76 to 100°]", "Na2": "4 O at 2.24 to 2.43 Å [NaO₄ tetrahedron, angles 93 to 125°]", "Pb": "6 O at 2.27 Å [PbO₆ octahedron]", "O": "6 Na at 2.24 to 2.69 Å and 1 Pb at 2.27 Å"}, "shortest_distances_of_other_pairs_Å": {"Na–Na": 2.73, "Na–Pb": 3.06}, "lowest_mixture_of_other_formulas": [{"formula": "Na6PbO5", "space_group": "I4mm", "share_of_atoms": 0.8, "formation_energy_eV_per_atom": -1.433, "structure_is_from": "the Materials Project"}, {"formula": "Na2O", "space_group": "Fm-3m", "share_of_atoms": 0.2, "formation_energy_eV_per_atom": -1.356, "structure_is_from": "the Materials Project"}], "energy_above_that_mixture_meV_per_atom": 26}, "structure": {"cell": {"a": 6.335, "c": 17.081}, "sites": [["Na", "6c", 0, 0, 0.3404], ["Na", "18f", 0.0196, 0.3772, 0.8841], ["Pb", "3a", 0, 0, 0], ["O", "18f", 0.013, 0.3027, 0.075]], "relaxed_in": "r²SCAN", "before_relaxation": {"source": "a calculated one, made by putting other elements into a structure from the Materials Project or the Crystallography Open Database and relaxing it with the learned potential PET-OMat", "space_group": "R-3", "cell": {"a": 6.425, "c": 17.501}, "sites": [["Na", "6c", 0, 0, 0.3405], ["Na", "18f", 0.0193, 0.3757, 0.8844], ["Pb", "3a", 0, 0, 0], ["O", "18f", 0.0128, 0.3036, 0.0751]]}}, "notes_on_the_results": {"notes": ["Through its 6 O, Na1 shares edges with 9 Na and 3 Pb, and corners with 12 Na (Na–O–Na 116 to 163°). Through its 4 O, Na2 shares edges with 5 Na and 1 Pb, and corners with 10 Na (Na–O–Na 95 to 163°) and 2 Pb. Through its 6 O, Pb shares edges with 12 Na, and corners with 12 Na.", "The relaxed crystal is itself among the listed phases, one built by analogy.", "No moments survive from a start with parallel spins.", "The band gap is indirect, from the zone-boundary point k = (0.5, 0, 0.5) to Γ. The least direct gap lies at Γ. Here k is in the reciprocal axes of the conventional cell."]}, "run_times": {"relaxation_and_ground_state": ["The learned potential PET-MAD, first guess at the structure, which DFT may not use (15 atoms): 12 s on 4 vCPUs (AMD EPYC).", "Our DFT code, r²SCAN single point, 3 runs (15 atoms): from 5 s (3×3×3 k-mesh) to 17 s (4×4×4 k-mesh, spin-polarised) on 4 vCPUs (Intel Xeon), summing to 36 s.", "Our DFT code, r²SCAN relaxation (15 atoms, 4×4×4 k-mesh, 5 steps): 6 s on 16 vCPUs (Intel Xeon).", "Our DFT code, r²SCAN single point with band energies (15 atoms, 4×4×4 k-mesh, bands at 68 k-points): 5 s on 16 vCPUs (Intel Xeon).", "Our DFT code, r²SCAN single point with band energies (15 atoms, 4×4×4 k-mesh, bands at 33 k-points): 15 s on 4 vCPUs (Intel Xeon).", "Our DFT code, r²SCAN+SOC single point with band energies (15 atoms, 3×3×3 k-mesh, bands at 10 k-points): 5 s on 16 vCPUs (Intel Xeon).", "Together these used 8.5 vCPU-minutes."]}}